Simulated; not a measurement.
{"formula": "KNaAgSb", "space_group": "P2_1/m", "property": "Bader charges", "method": {"name": "r²SCAN+rVV10, with Bader's analysis of the density", "program": "our DFT code", "known_error": "In our tests on over 100 crystals, our DFT code's and VASP's mean charges of an element differed by 0.01 e in the median, and by about 0.3 e at most, in perchlorates, where our DFT code's match a calculation with all the electrons."}, "notes": ["A Bader charge is not an oxidation state: in a salt it's usually smaller, and in an alloy it also counts how the atoms share the space.", "Our own script averages the atoms' charges, and gives any maximum of the density on a bond between two like atoms of a non-metal or metalloid to those atoms.", "The values leave out spin–orbit coupling.", "The remaining notes are on the crystal's structure and ground state.", "Without spin–orbit coupling, a narrow gap in r²SCAN+rVV10 of a compound of Sb, Te, Hg or Tl can be too wide as well as too narrow."], "structure": {"cell": {"a": 5.949, "b": 5.846, "c": 6.93, "beta": 102.46}, "sites": [["K", "2e", 0.4386, 0.25, 0.82], ["Na", "2e", 0.814, 0.25, 0.4987], ["Ag", "2a", 0, 0, 0], ["Sb", "2e", 0.2503, 0.25, 0.2969]], "relaxed_in": "r²SCAN+rVV10", "starting_structure": "a calculated one from the Open Quantum Materials Database"}, "values": {"mean_charges_e": {"K": 0.74, "Na": 0.81, "Ag": -0.32, "Sb": -1.23}, "mean_basin_volumes_Å3": {"K": 22.8, "Na": 11.5, "Ag": 30.5, "Sb": 52.8}}, "ground_state": {"method": "r²SCAN+rVV10", "program": "our DFT code", "energy_above_hull_meV_per_atom": 5, "magnetic_order": "none"}, "run_times": {"this_property": ["Our DFT code, r²SCAN+rVV10 single point with Bader charges (8 atoms, 160 k-points): 42 s on 4 vCPUs (Intel Xeon)."]}}